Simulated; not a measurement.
{"formula": "Cs2TeO4", "space_group": "Pnma", "property": "lattice thermal conductivity", "of": {"temperature_K": 300}, "method": {"name": "the phonons' Boltzmann equation by relaxation times, with three-phonon and isotope scattering, and wave-like tunnelling between branches, on forces from r²SCAN", "program": "The DFT code and phono3py 4.13, with our own scripts for the force constants", "known_error": "In our tests near 300 K, some in PBEsol, crystals that were too anharmonic for this method or had imaginary modes came out at 0.3 to 4 times the measured value."}, "notes": ["The crystal is taken as perfectly ordered, and any mixing of its elements on one kind of site, as in a solid solution, would usually lower the conductivity, and greatly if their masses differ widely.", "An element's sites are numbered in the order in which the structure lists them.", "The values leave out spin–orbit coupling.", "The remaining notes are on the crystal's structure and ground state.", "The gap in r²SCAN is typically 20 to 30% too narrow, by our tests."], "caution": "Some of these results are doubtful; see the notes after them.", "values": {"conductivity_W_per_m_K": null}, "structure": {"cell": {"a": 8.554, "b": 6.673, "c": 11.719}, "sites": [["Cs", "4c", 0.0028, 0.25, 0.2121], ["Cs", "4c", 0.3317, 0.25, 0.9169], ["Te", "4c", 0.2799, 0.25, 0.5791], ["O", "4c", 0.1946, 0.25, 0.4361], ["O", "4c", 0.4924, 0.25, 0.5733], ["O", "8d", 0.2099, 0.0271, 0.6534]], "relaxed_in": "r²SCAN", "starting_structure": "a calculated one from the Materials Project"}, "ground_state": {"method": "r²SCAN", "program": "dft", "energy_above_hull_meV_per_atom": 0, "magnetic_order": "none"}, "notes_on_the_results": {"notes": ["The conductivity isn't settled, since the fitted force constants give imaginary phonons, among them one of 12i cm⁻¹ at Γ, moving the atoms mostly along b, with 46% of its kinetic energy on O (31% on O2 and 15% on O3), 41% on Cs (25% on Cs1 and 16% on Cs2) and 13% on Te, so the crystal may be unstable at 0 K in this method, though the error from the fit or the k-points can be as large in a soft mode.", "With the imaginary modes simply left out, phono3py gives 0.34 W/(m K) at 300 K, as a mean over directions, with principal values from 0.29 to 0.39. That is by relaxation times and tunnelling, and without four-phonon scattering. It may be far off, and counts as no value. In our test in DFT, five real crystals with modes of up to 110i cm⁻¹ came out at 0.3 to 1.9 times their measured conductivities.", "Its harmonic spectrum, by frozen waves, leaves it unsettled whether any mode is imaginary. The lowest came out at 12i cm⁻¹ at Γ.", "The remaining notes are on the crystal's structure and ground state.", "Only estimates put some other structures of this formula higher, so one may still be lower. They rest partly on a stored DFT result in the DFT code's r²SCAN+rVV10, shifted by a fit to the scale of the DFT code's r²SCAN, and partly on a structure that a learned potential relaxed, and DFT didn't."]}, "run_times": {"this_property": ["Drawing of randomly displaced supercells: 2 s on 4 vCPUs (Intel Xeon).", "r²SCAN single point, 54 runs: from 9 s (84 atoms, 2 k-points) to 37 s (140 atoms, 4 k-points) on 16 vCPUs (AMD EPYC), summing to 17 min.", "r²SCAN DFPT permittivity and Born charges with their ground state (28 atoms, 18 k-points, further k-points of its own for the field's response): 26 s on 16 vCPUs (AMD EPYC).", "phono3py, harmonic phonons, after a fit of force constants to given forces (28 atoms, 175 q-points): 1.9 min on 16 vCPUs (Intel Xeon).", "phono3py, phonon Boltzmann transport by relaxation times with three-phonon scattering, after a fit of force constants to given forces (28 atoms, 175 q-points): 3.9 min on 16 vCPUs (Intel Xeon).", "Together these used 6.3 vCPU-hours."]}}